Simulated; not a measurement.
{"formula": "Ba3U2SnS9", "space_group": "P-3m1", "property": "orbital make-up of the electronic states", "method": {"name": "r²SCAN+rVV10, with Löwdin's projections of the states", "program": "our DFT code", "known_error": "In our tests on 61 crystals, our DFT code and VASP agreed within 0.05 eV on a centre and 1 point on a share nine times in ten, but another choice of orbitals often changes a share by 10 to 60% of itself, and typically moves a centre by 0.1 eV, or by 0.3 for an early metal's d and 0.7 for a metal's p."}, "notes": ["Our DFT code projects the states on free atoms' orbitals, made orthogonal by Löwdin's method, and our own script averages over energy, so counts and shares are approximate.", "A shell's centre is the mean energy of the middle 80% of its filled states, over all its element's atoms, and its marks are the means around their 10% and 90% points. Its count includes its share of the bonds, so a formally empty shell has one too.", "Energies are from the valence-band top, and states are counted down to −12 eV, or −17 for Ba 5p, U 6d, Sn 5s, Sn 5p and S 3p. A shell may have gaps between its marks, so its centre is a mean and needn't be a level. Weight in a distant band can pull a mark far out, and the centre too.", "In reality the 5f states of U are much changed by spin–orbit coupling and by correlation, which are left out, so their figures are only a rough guide.", "The shares of the highest filled and the lowest empty state are means over any states that are degenerate with them. Those within 0.3 eV can differ, since a flatter band nearby can outweigh that state.", "The rest of the states lies in shells that aren't named, such as most elements' outer s, or in no orbital, as between the atoms. Most metals' empty p shells aren't projected on, so their neighbours' counts and shares take in part of that weight.", "The empty d shell of Ba is projected on for the shares, and not for the counts.", "The d shells of Ba and U are wide enough to take in part of the neighbours' states, so their weight in the filled states can be too high.", "These states are calculated without spin–orbit coupling, which would split Ba 5p and Sn 5p.", "The remaining notes are on the crystal's structure and ground state.", "A partly filled 5f shell has several states in r²SCAN, and a calculation can end in one that is up to 0.1 eV per atom above the lowest, with another gap and another ranking of the magnetic orders.", "The ground state's moments on uranium are the spins alone, without the orbital moments that spin–orbit coupling brings. The real moments on uranium, and their order, may be quite different, or they may vanish.", "r²SCAN puts the filled 5f levels of uranium too high and the empty ones too low, so the real gap may be much wider than r²SCAN's.", "With spin–orbit coupling a gap in r²SCAN+rVV10 is usually too narrow, so it needn't be nearer the real one than the gap without.", "r²SCAN+rVV10 can choose the wrong magnetic order, or give one to a crystal that really has none."], "structure": {"cell": {"a": 7.304, "c": 8.958}, "sites": [["Ba", "1a", 0, 0, 0], ["Ba", "2d", "1/3", "2/3", 0.3416], ["U", "2d", "1/3", "2/3", 0.8272], ["Sn", "1b", 0, 0, 0.5], ["S", "3e", 0.5, 0, 0], ["S", "6i", 0.1664, 0.8336, 0.6663]], "relaxed_in": "r²SCAN+rVV10", "starting_structure": "a calculated one from the Alexandria database"}, "values": {"filled_shells": {"Ba 5p": {"electrons_per_atom": 6.0, "centre_eV": -14.19, "lower_mark_eV": -14.4, "upper_mark_eV": -13.7}, "U 6d": {"electrons_per_atom": 2.8, "centre_eV": null, "lower_mark_eV": null, "upper_mark_eV": -3.0}, "U 5f": {"electrons_per_atom": 2.9, "centre_eV": -1.49, "lower_mark_eV": -3.2, "upper_mark_eV": -0.1}, "Sn 5s": {"electrons_per_atom": 1.4, "centre_eV": -7.26, "lower_mark_eV": -13.9, "upper_mark_eV": -0.1}, "Sn 5p": {"electrons_per_atom": 1.9, "centre_eV": null, "lower_mark_eV": null, "upper_mark_eV": -3.7}, "S 3p": {"electrons_per_atom": 4.7, "centre_eV": -3.15, "lower_mark_eV": -4.8, "upper_mark_eV": -1.8}}, "shares_within_0.3_eV_of_the_valence_band_top_percent": {"U 5f": 54, "Sn 5s": 17, "S 3p": 14, "U 6d": 4, "Ba 5d": 3, "Sn 5p": 1, "the rest": 8}, "shares_within_0.3_eV_of_the_conduction_band_bottom_percent": {"U 5f": 74, "S 3p": 14, "U 6d": 3, "Ba 5d": 2, "Sn 5p": 2, "the rest": 5}, "shares_of_the_highest_filled_state_percent": {"U 5f": 51, "Sn 5s": 17, "S 3p": 17, "U 6d": 3, "Ba 5d": 2, "Sn 5p": 1, "the rest": 8}, "shares_of_the_lowest_empty_state_percent": {"U 5f": 75, "S 3p": 11, "Sn 5p": 4, "U 6d": 3, "Ba 5d": 1, "the rest": 6}}, "ground_state": {"method": "r²SCAN+rVV10", "program": "our DFT code", "energy_above_hull_meV_per_atom": 91, "magnetic_order": "antiferromagnetic"}, "notes_on_the_results": {"notes": ["Part of U 6d lies far down, among the s bands, which pull its lower mark down to −13.2 eV, and can pull its centre too, which comes out at −5.77 eV, so neither is given as a value.", "Part of Sn 5p lies far down, among the s bands, which pull its lower mark down to −13.2 eV, and can pull its centre too, which comes out at −7.16 eV, so neither is given as a value.", "The highest energy at which Ba 5p holds most of the states is −14.08 eV, with no empty range between that and the next filled states.", "The remaining notes are on the crystal's structure and ground state.", "Against the structure on which the magnetic orders were first compared, the lowest one's relaxation shifts atoms by up to 0.13 Å."]}, "run_times": {"this_property": ["Our DFT code, r²SCAN+rVV10 single point with density of states, 2 runs (15 atoms, 100 k-points, 567-point k-mesh for the density of states, spin-polarised): 2.7 min each on 16 vCPUs (Intel Xeon).", "Of these, the runs added for the analysis of the shells (methods run: r²SCAN+rVV10) used 43 vCPU-minutes.", "Of these, the runs added for the analysis of the band edges (methods run: r²SCAN+rVV10) used 43 vCPU-minutes.", "A calculation may also rest on runs that weren't added for it."]}}